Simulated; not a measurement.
{"formula": "K2Cu2USe4", "space_group": "C2/m", "property": "effective masses", "method": {"name": "r²SCAN+rVV10 without spin–orbit coupling or phonons, as the bare bands' conductivity masses, averaged over each edge's carriers at 300 K", "program": "The DFT code and BoltzTraP2 26.3.1"}, "notes": ["A carrier's mass is the harmonic mean over directions.", "The distance to the next band is the least at one k-point, among the states within 0.1 eV of the edge.", "The moments are held in their order, which a real crystal may have lost at 300 K. Another order, even of nearly the same energy, can halve or double a heavy mass.", "Values are capped at 50 mₑ. A heavier mass is only rough, and the interpolation's noise can make it far too light.", "In reality an actinide's 5f bands are much changed by spin–orbit coupling and by correlation, which are left out, so the figures for any edge that is made of them are only a rough guide.", "The remaining notes are on the crystal's structure and ground state.", "A partly filled 5f shell has several states in r²SCAN, and a calculation can end in one that is up to 0.1 eV per atom above the lowest, with another gap and another ranking of the magnetic orders.", "The ground state's moments on uranium are the spins alone, without the orbital moments that spin–orbit coupling brings. The real moments on uranium, and their order, may be quite different, or they may vanish.", "r²SCAN puts the filled 5f levels of uranium too high and the empty ones too low, so the real gap may be much wider than r²SCAN's.", "r²SCAN+rVV10 can choose the wrong magnetic order, or give one to a crystal that really has none."], "caution": "Some of these results are doubtful; see the notes after them.", "structure": {"cell": {"a": 14.761, "b": 4.08, "c": 7.798, "beta": 109.92}, "sites": [["K", "4i", 0.1349, 0, 0.5624], ["Cu", "4i", 0.3172, 0, 0.0112], ["U", "2a", 0, 0, 0], ["Se", "4i", 0.2014, 0, 0.1818], ["Se", "4i", 0.4786, 0, 0.2403]], "relaxed_in": "r²SCAN+rVV10", "starting_structure": "a calculated one from the Alexandria database"}, "values": {"electron_mass_mₑ": 11, "electron_masses_by_direction_mₑ": {"along b": 4.0, "along [10−1]": 46, "at 23° from the normal to the ab plane": "over 50"}, "electron_density_of_states_mass_mₑ": 8.0, "effective_density_of_conduction_states_at_300_K_per_cm3": 5.6e+20, "distance_to_the_next_conduction_band_of_its_spin_eV": 0.17, "hole_mass_mₑ": 1.6, "hole_masses_by_direction_mₑ": {"along b": 0.53, "along c": 49, "normal to the bc plane": "over 50"}, "hole_density_of_states_mass_mₑ": 4.0, "effective_density_of_valence_states_at_300_K_per_cm3": 2e+20, "distance_to_the_next_valence_band_of_its_spin_eV": 0.29}, "ground_state": {"method": "r²SCAN+rVV10", "program": "dft", "energy_above_hull_meV_per_atom": 0, "magnetic_order": "antiferromagnetic"}, "notes_on_the_results": {"notes": ["Electrons: 4.05 mₑ along b, 45.8 along [10−1] and 89 at 23° from the normal to the ab plane, with a harmonic mean of 10.7. Their density-of-states mass, with all bands and valleys, is 7.97 mₑ. At the edge's own wavevector, the next band of its spin lies 0.23 eV higher. Among the states within 0.1 eV of the edge, that vertical distance falls to about 0.17 eV.", "Holes: 0.53 mₑ along b, 48.6 along c and 5700 normal to the bc plane, with a harmonic mean of 1.57. Their density-of-states mass, with all bands and valleys, is 4.01 mₑ. At the edge's own wavevector, the next band of its spin lies 0.39 eV lower. Among the states within 0.1 eV of the edge, that vertical distance falls to about 0.29 eV.", "HSE06 puts a band edge in another valley, so the masses may differ from these.", "The gap of these bands, 0.51 eV, is well under HSE06's, 1.69, so their edges may be other states than the real ones, or have other shapes.", "The magnetic cell is twice as large as the crystal's primitive cell. That folds the bands, so the next band can be the same one, brought from another wavevector.", "The remaining notes are on the crystal's structure and ground state.", "The ground state's band edges weren't searched for again with spin–orbit coupling, so its gap with that may be too wide."], "on_the_method": {"known_error": "We have no test on magnets or on bands as narrow as its electrons', whose masses depend strongly on the functional, and whose real carriers often hop as small polarons."}}, "run_times": {"this_property": ["r²SCAN+rVV10 single point with band energies, 5 runs (18 atoms, 100 k-points, spin-polarised): from 28 s (bands at 39 k-points) to 3.7 min (bands at 320 k-points) on 16 vCPUs, summing to 8.8 min.", "BoltzTraP2, band interpolation and Boltzmann transport (18 atoms, 16 bands, 423 irreducible k-points): 6 s on 4 vCPUs (AMD EPYC).", "Together these used 2.4 vCPU-hours."]}}